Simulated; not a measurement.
{"material": "Co₂Zn₁₁ with Pd on 2 of 4 Co sites", "family": "alloyed compounds of solder joints and wire bonds", "design": {"compound": "Co2Zn11", "pad_additive": "Pd", "pad_percent": 40, "solder_additive": "none", "solder_percent": 50}, "formula": "CoPdZn11", "started_from": "a measured structure of the plain compound (Xie and Miller, Chemistry of Materials, 2014; Crystallography Open Database 4001928)", "space_group_of_that_start": "I-43m", "method": "r²SCAN, at 0 K, with the cell and atoms relaxed and without spin–orbit coupling", "check_against_measurements": {"summary": "For plain compounds the change of volume passed its check against diffraction, where differences between two missed by 1.6 percentage points (root mean square, 106 crystals), or 2.1 for those of Fe and Co (19). So did an additive's effect on it in alloys without Fe or Co, missing by 0.8 in 10 series. The heat was compared with calorimetry on 52 crystals, and on 11 additions, whose effects it missed by 3.7 kJ for each mole of atoms, against a bar of 2.5, and the energy above rivals is unchecked.", "properties": {"change of volume": {"bar": "missed, with an error in an additive's effect of 1.01 percentage points in alloys with Fe or Co, the only ones that missed, against a bar of 1 and 1.7 for predicting no change", "least_change_taken_as_resolved": "2.2 percentage points"}, "heat of reaction": {"bar": "missed, with an error in a change of 11 kJ for each mole of atoms, against a bar of 8 and 27 for predicting no change", "least_change_taken_as_resolved": "11.1 kJ/mol of atoms"}}}, "warnings": "The compound is in the lowest of the ordered structures that were tried, which isn't always the one that is known, and it may form only when hot or under pressure. Most measured compounds of Cu, Ni, Fe and Co give out more heat than is calculated, so a positive heat needn't mean that one doesn't form. The rivals are the elements and a list of binary compounds, calculated in the same way, with no solid solutions or ternary compounds. Phonons aren't tested.", "volume_change_on_forming_from_the_solid_elements_percent": -3.74, "heat_of_formation_kJ_per_mole_of_atoms": -16.46, "energy_above_its_rivals_kJ_per_mole_of_atoms": -3.12, "rivals_lowest_mixture_by_shares_of_the_atoms": {"Co2Zn11": 0.2, "CoZn13": 0.646, "PdZn": 0.154}, "largest_move_of_an_atom_on_relaxing_angstrom": 0.14, "largest_strain_of_the_cells_shape_percent": 0.6, "passes_the_test_of_stability": true, "test_of_stability": "On relaxing, no atom moves by over 0.6 Å and the cell's shape strains by at most 12%. The crystal also lies at most 5 kJ for each mole of atoms above its rivals, or, if the compound without additives already lies above its own rivals, at most 5 kJ more than that.", "volume_cubic_angstrom_per_atom": 13.645, "density_g_per_cm3": 8.281, "structure_before_relaxing": {"cell_angstrom": [[0.0, 6.311, 4.4626], [6.311, 0.0, 4.4626], [6.311, 6.311, 0.0]], "symbols": ["Co", "Co", "Pd", "Pd", "Zn", "Zn", "Zn", "Zn", "Zn", "Zn", "Zn", "Zn", "Zn", "Zn", "Zn", "Zn", "Zn", "Zn", "Zn", "Zn", "Zn", "Zn", "Zn", "Zn", "Zn", "Zn"], "fractional_positions": [[-0.0, 0.3438, 0.0], [0.3438, 0.0, 0.6562], [-0.0, 0.6562, 0.3438], [0.6562, -0.0, 0.0], [-0.0, 0.7918, 0.0], [0.7918, -0.0, 0.2082], [-0.0, 0.2082, 0.7918], [0.2082, -0.0, -0.0], [0.3542, 0.3542, 0.6458], [0.3542, 0.6458, -0.0], [0.6458, 0.6458, 0.3542], [0.6458, 0.3542, -0.0], [0.0, 0.0, 0.6458], [0.0, 0.0, 0.3542], [-0.0, 0.3886, 0.2593], [0.3886, -0.0, 0.3521], [-0.0, 0.6114, 0.6479], [0.6114, -0.0, 0.7407], [0.2593, 0.6479, 0.7407], [0.3521, 0.7407, 0.2593], [0.6479, 0.2593, 0.3521], [0.7407, 0.3521, 0.6479], [0.7407, 0.6479, -0.0], [0.2593, 0.3521, 0.3886], [0.3521, 0.2593, 0.0], [0.6479, 0.7407, 0.6114]]}, "structure_after_relaxing": {"cell_angstrom": [[0.0, 6.27, 4.4631], [6.3387, -0.0, 4.4631], [6.3387, 6.27, -0.0]], "symbols": ["Co", "Co", "Pd", "Pd", "Zn", "Zn", "Zn", "Zn", "Zn", "Zn", "Zn", "Zn", "Zn", "Zn", "Zn", "Zn", "Zn", "Zn", "Zn", "Zn", "Zn", "Zn", "Zn", "Zn", "Zn", "Zn"], "fractional_positions": [[-0.00108, 0.33902, 0.00108], [0.33902, -0.00108, 0.66098], [-0.00211, 0.64743, 0.35257], [0.64743, -0.00211, 0.00211], [0.00839, 0.7994, -0.00839], [0.7994, 0.00839, 0.2006], [0.00829, 0.22109, 0.77891], [0.22109, 0.00829, -0.00829], [0.35742, 0.35742, 0.64258], [0.36166, 0.6503, -0.00331], [0.64547, 0.64547, 0.35453], [0.6503, 0.36166, -0.00865], [0.00331, 0.00865, 0.63834], [0.00865, 0.00331, 0.3497], [-0.00936, 0.38858, 0.25649], [0.38858, -0.00936, 0.36429], [-0.00744, 0.62078, 0.66014], [0.62078, -0.00744, 0.72651], [0.25194, 0.64604, 0.74806], [0.34849, 0.72115, 0.27885], [0.64604, 0.25194, 0.35396], [0.72115, 0.34849, 0.65151], [0.74351, 0.63571, 0.00936], [0.27349, 0.33986, 0.37922], [0.33986, 0.27349, 0.00744], [0.63571, 0.74351, 0.61142]]}, "additives_sites": "One ordered arrangement, the lowest that the learned potential PET-MAD found on relaxing candidates. It also gave the starting volume.", "moments_from_a_parallel_start_bohr_magnetons": [0.37, 0.37, -0.01, -0.01, -0.0, -0.0, -0.01, -0.01, -0.01, -0.0, -0.0, -0.0, -0.0, -0.0, -0.0, -0.0, -0.0, -0.0, -0.01, -0.0, -0.01, -0.0, -0.0, -0.0, -0.0, -0.0], "unused_percentage": "Where the design's additive is \"none\", nothing is added, and the percentage beside it has no effect.", "run_times": ["search of arrangements with the learned potential PET-MAD (26 atoms): 28 s on 16 vCPUs (Intel Xeon).", "r²SCAN relaxation of the cell, 2 runs (26 atoms): 769 to 2,444 s each on 16 vCPUs (Intel Xeon)."]}